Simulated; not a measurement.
{"stack": "amorphous HfO₂ between TiN(001) electrodes with 5.2 more O per nm²", "model": "The clean cell has 301 atoms and an area of 116 Å², with sides of 10.8 and 10.8 Å. It repeats the electrode and the oxide with no vacuum, so it's a shorted capacitor with two interfaces, whose outer planes of metal are 20.0 Å apart. The electrode is 5 atomic planes of rock-salt TiN(001). It has r²SCAN's lattice. The oxide has 6 O atoms beyond its formula for each interface. So thin a glass lies partly in layers along the electrodes. In r²SCAN this glass's bands lie about 0.3 eV higher in its middle than near its faces, which a charged defect feels, and which the given edges average out. The learned potential PET-MAD melted the oxide and cooled it over 19 ps to its bulk's density, with springs that kept the electrode whole and the layers from mixing. r²SCAN took the lowest of 3 such stacks, tried 14 local disturbances on it (none of the last round lowered it by over 0.06 eV), and relaxed its atoms and period. It is one model, and a real interface has many structures. A barrier comes from a straight line through the oxide's inner potentials, extended towards the metal, though in a glass they can bend. ", "method": "Plane-wave PAW DFT, with waves that fade out about a cutoff of 510 eV and end at 561, a shifted 2×2×1 k-mesh and 0.2 eV of Gaussian smearing, extrapolated to none. The meta-GGA r²SCAN relaxed all the atoms. The screened hybrid HSE06, the meta-GGA LAK and the GGA PBEsol are single points on its structures. Each functional's last run had a search for lower electronic states, and a free spin unless a note says otherwise. A hybrid gives the oxide the widest gap of these, and is the least suited to the metal. The edges of amorphous HfO₂ are the mean highest filled and lowest empty levels of 6 bulk cells of about 110 atoms. They lie in its bands' tails, lack spin–orbit coupling, and in HSE06 scatter by 0.10 and 0.05 eV. Learned potentials quenched those cells, which were picked from more for a low energy and a wide gap, and DFT relaxed them. The edges are lined up by the potential at the oxide's inner atoms, and followed along its slope to 2 Å from the metal's outer plane.", "known_errors": "Against 10 measured barriers for electrons, in stacks with stoichiometric interfaces, HSE06 was 1.34 eV off on average (42% of their size), mostly too low. That failed our check, as it did no better between like cases than predicting no change. Against 8 measured barriers for electrons, in stacks with oxidised interfaces, HSE06 was 0.80 eV off on average (25% of their size), mostly too low. That failed our check, as it did no better between like cases than predicting no change. A defect's shift of the barrier had the measured sign in 9 of 9 cases in HSE06, as a median over sites, though 7 of those medians were under 0.1 eV. No formation energy or size of a shift was checked.", "barriers_from_the_fermi_level_eV": {"interface 1": {"electrons": {"HSE06": 2.78, "LAK": 2.44, "r²SCAN": 2.38, "PBEsol": 2.09}, "holes": {"HSE06": 2.78, "LAK": 2.15, "r²SCAN": 2.06, "PBEsol": 1.8}}, "interface 2": {"electrons": {"HSE06": 3.01, "LAK": 2.66, "r²SCAN": 2.6, "PBEsol": 2.3}, "holes": {"HSE06": 2.54, "LAK": 1.92, "r²SCAN": 1.84, "PBEsol": 1.59}}}, "rise_of_an_electron's_energy_towards_interface_2_eV_per_nm": {"HSE06": {"amorphous HfO₂": 0.15}, "LAK": {"amorphous HfO₂": 0.14}, "r²SCAN": {"amorphous HfO₂": 0.14}, "PBEsol": {"amorphous HfO₂": 0.13}}, "bader_electrons_gained_by_the_electrode_per_nm2_of_interface": {"HSE06": -5.5, "LAK": -5.45, "r²SCAN": -5.31, "PBEsol": -5.02}, "states_at_the_fermi_level_per_eV_and_oxide_atom_by_distance_from_interface_1": {"HSE06": {"3 Å": 0.008, "5 Å": 0.0, "8 Å": 0.0, "10 Å": 0.0, "13 Å": 0.0, "15 Å": 0.0, "18 Å": 0.012}, "LAK": {"3 Å": 0.015, "5 Å": 0.0, "8 Å": 0.0, "10 Å": 0.0, "13 Å": 0.0, "15 Å": 0.0, "18 Å": 0.02}, "r²SCAN": {"3 Å": 0.017, "5 Å": 0.0, "8 Å": 0.0, "10 Å": 0.0, "13 Å": 0.0, "15 Å": 0.0, "18 Å": 0.022}, "PBEsol": {"3 Å": 0.021, "5 Å": 0.0, "8 Å": 0.0, "10 Å": 0.0, "13 Å": 0.0, "15 Å": 0.001, "18 Å": 0.027}}, "bonds_from_the_electrode_to_the_oxide_in_r²SCAN": {"interface 1": {"N–Hf": {"per_nm2": 1.7, "mean_angstrom": 2.78}, "Ti–O": {"per_nm2": 11.2, "mean_angstrom": 1.83}}, "interface 2": {"N–Hf": {"per_nm2": 3.4, "mean_angstrom": 2.7}, "Ti–O": {"per_nm2": 13.7, "mean_angstrom": 1.89}}}, "structure_in_r²SCAN": {"lattice_angstrom": [[10.79, 0.0, 0.0], [0.0, 10.79, 0.0], [0.724, -0.362, 28.615]], "atoms_angstrom": ["N 11.30 7.71 0.16", "N 12.14 3.54 0.20", "N 9.67 5.21 0.08", "N 7.20 6.88 0.12", "Ti 11.74 5.60 -0.02", "Ti 9.28 7.24 -0.25", "N 12.88 -0.58 0.02", "N 10.46 1.09 0.23", "N 7.98 2.73 0.22", "N 5.53 4.40 0.18", "N 2.99 6.07 0.11", "Ti 12.51 1.51 -0.03", "Ti 10.07 3.13 0.05", "Ti 7.56 4.80 -0.10", "Ti 5.15 6.48 -0.02", "N 8.85 -1.42 0.12", "N 6.33 0.26 0.20", "N 3.88 1.91 0.13", "Ti 10.62 -0.87 -0.57", "Ti 8.40 0.76 -0.40", "Ti 6.00 2.27 -0.38", "Ti 3.46 3.94 -0.01", "N 4.75 -2.22 0.17", "Ti 6.80 -1.81 -0.07", "Ti 4.33 -0.12 0.03", "Ti 2.48 -2.63 0.06", "N 11.73 5.64 2.19", "N 9.24 7.30 2.19", "Ti 11.27 7.75 2.22", "N 12.56 1.49 2.18", "N 10.07 3.15 2.20", "N 7.60 4.81 2.19", "N 5.10 6.48 2.19", "Ti 12.16 3.55 2.25", "Ti 9.66 5.24 2.25", "Ti 7.20 6.89 2.23", "N 10.89 -0.99 2.24", "N 8.41 0.66 2.22", "N 5.93 2.32 2.22", "N 3.44 3.98 2.17", "Ti 12.91 -0.57 2.21", "Ti 10.45 1.04 2.24", "Ti 7.97 2.72 2.23", "Ti 5.53 4.38 2.23", "Ti 3.01 6.06 2.22", "N 6.77 -1.82 2.19", "N 4.26 -0.16 2.17", "Ti 8.86 -1.41 2.22", "Ti 6.38 0.27 2.23", "Ti 3.89 1.91 2.23", "N 2.59 -2.64 2.16", "Ti 4.71 -2.23 2.20", "N 11.31 7.72 4.33", "N 12.15 3.57 4.35", "N 9.66 5.23 4.33", "N 7.17 6.89 4.32", "Ti 11.73 5.64 4.32", "Ti 9.25 7.31 4.36", "N 12.97 -0.58 4.32", "N 10.48 1.08 4.35", "N 8.00 2.73 4.35", "N 5.51 4.39 4.33", "N 3.02 6.06 4.31", "Ti 12.56 1.49 4.32", "Ti 10.07 3.14 4.32", "Ti 7.59 4.80 4.34", "Ti 5.09 6.47 4.34", "N 8.83 -1.41 4.34", "N 6.34 0.25 4.35", "N 3.85 1.91 4.34", "Ti 10.89 -0.98 4.38", "Ti 8.41 0.66 4.37", "Ti 5.93 2.31 4.36", "Ti 3.44 3.97 4.31", "N 4.68 -2.24 4.32", "Ti 6.75 -1.82 4.34", "Ti 4.26 -0.16 4.29", "Ti 2.61 -2.65 4.32", "N 11.73 5.64 6.47", "N 9.25 7.32 6.49", "Ti 11.32 7.73 6.44", "N 12.56 1.50 6.48", "N 10.08 3.15 6.47", "N 7.59 4.81 6.47", "N 5.09 6.46 6.44", "Ti 12.16 3.56 6.44", "Ti 9.67 5.20 6.44", "Ti 7.18 6.90 6.41", "N 10.90 -0.98 6.50", "N 8.41 0.67 6.50", "N 5.92 2.31 6.50", "N 3.44 3.97 6.46", "Ti 13.01 -0.55 6.44", "Ti 10.50 1.11 6.46", "Ti 8.01 2.72 6.46", "Ti 5.51 4.35 6.43", "Ti 3.00 6.02 6.41", "N 6.74 -1.82 6.49", "N 4.26 -0.16 6.44", "Ti 8.79 -1.38 6.46", "Ti 6.31 0.25 6.48", "Ti 3.84 1.90 6.47", "N 2.60 -2.65 6.46", "Ti 4.68 -2.20 6.42", "N 11.33 7.76 8.54", "N 12.17 3.57 8.55", "N 9.64 5.24 8.48", "N 7.18 6.88 8.46", "Ti 11.75 5.63 8.73", "Ti 9.20 7.35 8.65", "N 13.00 -0.56 8.50", "N 10.52 1.10 8.53", "N 7.99 2.74 8.51", "N 5.55 4.36 8.51", "N 3.00 6.02 8.45", "Ti 12.56 1.53 8.84", "Ti 10.07 3.16 8.89", "Ti 7.63 4.82 8.69", "Ti 5.11 6.42 8.52", "N 8.79 -1.40 8.55", "N 6.32 0.24 8.58", "N 3.83 1.91 8.51", "Ti 10.94 -0.95 8.66", "Ti 8.42 0.66 8.83", "Ti 5.94 2.31 8.82", "Ti 3.42 3.97 8.86", "N 4.65 -2.24 8.52", "Ti 6.66 -1.86 8.79", "Ti 4.23 -0.09 9.02", "Ti 2.65 -2.65 8.62", "Hf 13.62 8.62 14.25", "O 8.63 0.83 10.56", "Hf 11.22 7.72 24.75", "Hf 6.10 10.13 14.03", "O 8.31 6.49 12.82", "O 6.84 9.94 16.01", "Hf 11.57 8.32 21.08", "O 2.74 5.81 17.88", "Hf 4.47 3.04 21.02", "O 6.51 19.65 18.50", "Hf 7.93 2.63 25.24", "O 6.99 8.29 13.75", "O 2.95 4.11 20.14", "Hf 8.89 2.86 19.86", "O 4.97 1.15 13.58", "Hf 10.50 4.61 25.95", "Hf 11.01 9.57 16.29", "O -2.60 6.69 18.31", "O 10.44 12.17 12.98", "Hf 1.38 6.48 16.54", "O 4.53 12.83 19.23", "O 3.04 3.00 22.56", "O -1.14 8.83 24.60", "Hf 0.68 3.29 14.12", "O 19.47 5.07 20.63", "O 1.22 3.36 24.85", "Hf 6.28 2.79 14.42", "O 9.36 12.47 18.14", "Hf 2.95 -0.86 26.11", "Hf 9.63 5.24 11.60", "Hf 9.58 0.97 22.36", "O 8.32 0.67 20.34", "O 5.68 6.25 26.80", "Hf 4.38 -3.19 11.60", "O 9.26 8.89 15.51", "O 6.56 9.21 24.45", "O -1.80 9.90 17.76", "Hf 8.49 8.48 21.61", "O 3.55 11.22 17.21", "O 10.10 0.66 15.86", "Hf 3.67 5.78 26.07", "O 6.82 13.63 19.64", "O 4.56 10.24 19.45", "O -0.19 12.31 20.48", "O 4.24 1.16 24.21", "Hf 8.43 1.35 12.49", "Hf 9.44 4.99 22.65", "O 4.93 6.47 19.38", "O 13.05 1.05 26.75", "O 4.97 6.80 24.57", "O 3.89 9.99 22.42", "O 4.94 -0.64 26.79", "O 4.02 9.08 24.69", "Hf 5.58 8.27 25.95", "O 8.48 4.21 26.73", "O 9.88 7.14 22.13", "Hf 6.65 6.31 14.43", "O 5.70 2.43 10.61", "Hf 3.48 7.86 23.07", "O -0.29 16.31 17.17", "Hf 11.44 7.85 11.29", "O 6.40 8.54 10.60", "O 15.18 9.86 15.25", "O 9.45 1.18 24.53", "Hf -0.82 5.90 19.09", "O 11.60 7.81 14.97", "O 10.17 3.32 15.82", "O 6.46 11.58 17.91", "Hf 3.74 2.02 11.96", "Hf 8.30 -0.62 25.12", "Hf 7.95 8.44 11.93", "O 2.67 12.13 20.86", "Hf 10.09 10.50 19.42", "Hf 2.65 11.21 19.04", "O 3.07 8.02 20.78", "Hf 11.40 1.46 25.21", "O 1.32 9.91 19.98", "Hf 11.16 2.01 17.15", "O 2.54 11.64 13.17", "Hf 3.32 11.74 15.20", "Hf 14.17 5.14 13.91", "O 4.54 9.01 12.98", "O 13.78 6.81 12.86", "O 1.71 2.11 15.58", "Hf 5.09 9.82 17.31", "O 7.37 10.39 12.40", "O 6.83 1.13 24.40", "Hf 12.07 13.76 20.61", "O 7.52 11.88 14.47", "O 13.45 7.98 10.50", "O 5.23 7.42 22.16", "O 4.03 3.78 26.76", "O 9.97 3.42 10.59", "O 15.70 5.23 15.24", "O 6.19 7.33 16.19", "O 1.87 -0.04 24.57", "O 1.74 13.02 18.62", "O 10.23 -0.20 26.74", "O 11.72 6.55 20.00", "O 9.33 -3.42 10.56", "O -0.10 14.73 19.44", "O 1.69 -5.54 26.76", "O 5.49 6.10 12.73", "O 5.78 4.76 17.85", "O 12.20 -2.42 23.02", "O 13.18 3.46 13.03", "O 13.78 -4.88 22.14", "Hf 8.21 11.52 16.53", "O 4.03 8.24 17.71", "Hf 6.88 5.48 19.59", "O 5.67 4.66 21.33", "O 8.42 4.32 18.34", "O -1.11 -2.40 19.88", "O 7.39 4.47 14.71", "Hf 5.68 13.54 17.69", "O 4.77 13.19 15.87", "O 10.16 9.91 21.58", "O 10.17 6.67 26.57", "O 0.63 8.04 17.53", "O 7.15 7.29 20.59", "O 0.79 10.86 17.85", "O 7.29 2.93 12.56", "O 3.21 7.02 15.49", "Hf 6.29 11.46 19.98", "Hf 2.73 11.61 22.87", "Hf 4.88 2.83 25.10", "O 7.38 13.50 16.44", "O 0.59 4.31 22.04", "O 7.74 -4.80 23.19", "O 6.42 3.78 24.25", "O 11.50 1.41 23.00", "Hf 5.78 4.42 11.32", "O 5.53 1.44 21.74", "O 1.61 4.94 14.97", "O 3.69 3.85 10.65", "Hf 11.77 10.99 12.09", "Hf 8.71 4.52 16.37", "O 9.75 8.92 12.69", "Hf 5.87 5.62 23.16", "Hf 5.26 8.36 20.25", "O 10.89 5.74 24.19", "O 3.59 7.80 26.82", "Hf 5.82 10.64 23.15", "O 3.94 4.51 24.41", "O 11.47 5.79 10.50", "O 9.30 3.89 24.41", "O 1.88 10.12 15.26", "Hf 7.90 8.22 17.05", "Hf 2.02 4.73 23.46", "Hf 9.76 7.46 14.14", "O 6.43 -1.03 21.26", "O 7.64 4.91 10.58", "O 1.61 9.12 12.65", "Hf 2.92 16.90 20.01", "O 8.91 13.68 21.97", "O 10.90 6.56 12.71", "O 4.15 0.22 10.72", "Hf 4.57 6.39 17.08", "O 8.15 10.32 22.96", "O 8.56 6.48 15.56", "O 11.06 -0.99 10.53", "O -0.79 4.16 13.18", "O 4.84 3.64 13.02", "O 1.85 1.48 10.72", "O 5.06 6.15 10.36", "O 1.22 -1.96 26.36", "O 8.08 0.99 26.74", "O 6.24 2.53 26.57", "O 2.41 6.61 24.61", "O 10.64 2.67 26.80", "O 7.50 8.81 26.73"]}, "run_times": ["relaxation with r²SCAN (301 atoms): 154 s on 16 vCPUs (AMD EPYC).", "single point with r²SCAN (301 atoms): 718 s on 32 vCPUs (AMD EPYC).", "single point with HSE06 (301 atoms): 254 s on one H200.", "single point with LAK (301 atoms): 704 s on 32 vCPUs (AMD EPYC).", "single point with PBEsol (301 atoms): 631 s on 32 vCPUs (AMD EPYC)."]}